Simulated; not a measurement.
{"formula": "Ba3LaPa2N6", "space_group": "C2/m", "property": "relaxed structure and formation energy", "method": {"name": "r²SCAN", "program": "dft", "known_error": "On compounds of Pa to Cm in our tests, with or without rVV10, it missed over 50 measured formation enthalpies by 0.07 to 0.08 eV per atom and 147 volumes by 2.2% on average. Its competing phases and elements may have used any of our builds. Put on one zero, their energies agreed within 0.13 meV per atom in nine of ten, but about one magnetic run in fifty ended in another state."}, "notes": ["A learned potential took the relaxation's first steps, and DFT finished it. No distortion of lower symmetry was looked for, except any that an order of spins or orbitals brings, so the crystal may be unstable against one.", "The values with spin–orbit coupling rest on a further run, with no atom moved. All the others leave it out. With Pa to Cm we haven't tested the coupling's effect on the formation energy against measurement, and it can differ much between functionals and between programs.", "The hull is built from a list of measured and predicted phases of these elements, in the same method. Most of those were relaxed by a learned potential and then loosely by DFT, which in a few left the potential's cell as it was.", "In our tests the cohesive energies of Th to Cm missed by up to 1 eV per atom.", "The states at the Fermi level are averaged over about 0.1 eV.", "A label such as Ba1 counts that element's sites, in the structure's order.", "The formation energy is relative to bcc Ba, double hcp La, tetragonal Pa and N₂ molecules.", "Our list of phases has no other structure of this formula, so none was compared.", "Few compounds of Pa have been made, so a missing competing phase is likelier than usual.", "Protactinium has no stable isotope, so this crystal is radioactive.", "DFT can miss strong correlation in the 5f bands of protactinium, so the real states at the Fermi level may be quite different."], "structure": {"cell": {"a": 16.669, "b": 3.697, "c": 7.686, "beta": 106.54}, "sites": [["Ba", "2a", 0, 0, 0], ["Ba", "4i", 0.3343, 0, 0.669], ["La", "2c", 0, 0, 0.5], ["Pa", "4i", 0.3314, 0, 0.1681], ["N", "4i", 0.165, 0, 0.6359], ["N", "4i", 0.1853, 0, 0.0442], ["N", "4i", 0.4692, 0, 0.2541]], "relaxed_in": "r²SCAN", "before_relaxation": {"source": "a calculated one from the Alexandria database", "space_group": "C2/m", "cell": {"a": 16.778, "b": 3.716, "c": 7.722, "beta": 106.51}, "sites": [["Ba", "2a", 0, 0, 0], ["Ba", "4i", 0.3341, 0, 0.6686], ["La", "2c", 0, 0, 0.5], ["Pa", "4i", 0.3315, 0, 0.1678], ["N", "4i", 0.1642, 0, 0.6375], ["N", "4i", 0.1856, 0, 0.0427], ["N", "4i", 0.4692, 0, 0.2561]]}}, "values": {"formation_energy_eV_per_atom": -1.433, "energy_above_hull_meV_per_atom": 0, "cohesive_energy_eV_per_atom": 5.73, "band_gap_eV": 0.0, "states_at_fermi_level_per_eV_per_atom": 0.24, "unenhanced_sommerfeld_coefficient_mJ_per_K2_per_mol_of_atoms": 0.57, "density_g_per_cm3": 8.02, "volume_Å3_per_atom": 18.92, "magnetic_order": "none", "formation_energy_with_spin_orbit_eV_per_atom": -1.448, "band_gap_with_spin_orbit_eV": 0.0, "states_at_fermi_level_with_spin_orbit_per_eV_per_atom": 0.24, "dimensions_of_bonding": 3, "is_polar": false, "nearest_neighbours_Å": {"Pa–N": 2.2, "La–N": 2.59, "Ba–N": 2.76}, "neighbours": {"Ba1": "6 N (4 at 2.84 and 2 at 3.01 Å)", "Ba2": "6 N at 2.76 to 3.16 Å [BaN₆ octahedron, uneven bonds, angles 75 to 103°]", "La": "6 N (4 at 2.59 and 2 at 2.65 Å), 2 La at 3.70 Å and 4 Pa at 3.71 Å [LaN₆ octahedron, angles 75 to 105°]", "Pa": "6 N at 2.20 to 2.43 Å, 4 Pa (2 at 3.67 and 2 at 3.70 Å) and 2 La at 3.71 Å [PaN₆ octahedron, uneven bonds, angles 79 to 102°]", "N1": "2 Pa at 2.37 Å (102° apart), 1 La at 2.65 Å and 3 Ba (1 at 2.76 and 2 at 2.99 Å)", "N2": "3 Pa (1 at 2.35 and 2 at 2.43 Å) and 3 Ba (2 at 2.97 and 1 at 3.01 Å)", "N3": "1 Pa at 2.20 Å, 2 La at 2.59 Å and 3 Ba (2 at 2.84 and 1 at 3.16 Å)"}, "shortest_distances_of_other_pairs_Å": {"Ba–Ba": 3.68, "Ba–Pa": 3.82, "Ba–La": 3.84}, "lowest_mixture_of_other_formulas": [{"formula": "Ba4PaN4", "space_group": "C2/m", "share_of_atoms": 0.45, "formation_energy_eV_per_atom": -1.069, "structure_is_by_analogy": true}, {"formula": "BaPa2N4", "space_group": "Fd-3m", "share_of_atoms": 0.35, "formation_energy_eV_per_atom": -1.743, "structure_is_from": "OQMD"}, {"formula": "La5PaN6", "space_group": "C2/m", "share_of_atoms": 0.2, "formation_energy_eV_per_atom": -1.648, "structure_is_from": "OQMD"}], "energy_above_that_mixture_meV_per_atom": -12}, "notes_on_the_results": {"notes": ["Through its 6 N, Ba1 shares edges with 6 Ba, 2 La and 4 Pa, and corners with 4 La and 2 Pa. Through its 6 N, Ba2 shares edges with 6 Ba, 2 La and 4 Pa, and corners with 1 La and 5 Pa. Through its 6 N, La shares edges with 6 Ba, 2 La and 4 Pa, and corners with 6 Ba. Through its 6 N, Pa shares edges with 6 Ba, 2 La and 4 Pa, and corners with 6 Ba.", "No lower state came from starting with parallel spins."]}, "run_times": {"relaxation_and_ground_state": ["The learned potential PET-MAD, first guess at the structure, which DFT may not use (12 atoms): 7 s on 4 vCPUs (AMD EPYC).", "r²SCAN single point, 2 runs (12 atoms): 23 s (160 k-points, light settings) and 27 s (60 k-points, spin-polarised) on 4 vCPUs (Intel Xeon).", "r²SCAN single point, 3 runs (12 atoms): from 5 s to 19 s (both of those: 160 k-points, spin-polarised, light settings) on 16 vCPUs, summing to 35 s.", "r²SCAN relaxation (12 atoms, 200 k-points, 6 steps): 23 s on 16 vCPUs (Intel Xeon).", "r²SCAN single point with band energies (12 atoms, 225 k-points, bands at 282 k-points): 8 s on 16 vCPUs (AMD EPYC).", "r²SCAN single point with density of states (12 atoms, 96 k-points, 768-point k-mesh for the density of states): 11 s on 16 vCPUs (AMD EPYC).", "r²SCAN+SOC single point with density of states (12 atoms, 96 k-points, 768-point k-mesh for the density of states): 64 s on 16 vCPUs (Intel Xeon).", "Together these used 41 vCPU-minutes."]}}